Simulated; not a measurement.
{"formula": "FrVCl3", "space_group": "P6_3/mmc", "property": "effective masses", "method": {"name": "r²SCAN+U+rVV10 without spin–orbit coupling or phonons, as the bare bands' conductivity masses, averaged over each edge's carriers at 300 K", "program": "The DFT code and BoltzTraP2 26.3.1"}, "notes": ["A carrier's mass is the harmonic mean over directions.", "The distance to the next band is the least at one k-point, among the states within 0.1 eV of the edge.", "The masses are averaged over magnetic domains.", "The moments are held in their order, which a real crystal may have lost at 300 K. Another order, even of nearly the same energy, can halve or double a heavy mass.", "These masses can depend strongly on the U, and with the same U two codes differed by a quarter in one of our tests. Real carriers in such a crystal may hop as small polarons, which are left out.", "The remaining notes are on the crystal's structure and ground state.", "Nearly all the compounds of Fr from which the hull is built are copies of like elements' compounds, so a missing competing phase is likelier than usual.", "In our tests on five chlorides and bromides, the gap in r²SCAN with a U was up to 1.5 eV too narrow.", "r²SCAN+U+rVV10 can choose the wrong magnetic order, or give one to a crystal that really has none."], "caution": "Some of these results are doubtful; see the notes after them.", "structure": {"cell": {"a": 7.288, "c": 6.029}, "sites": [["Fr", "2c", "1/3", "2/3", 0.25], ["V", "2a", 0, 0, 0], ["Cl", "6h", 0.8428, 0.6856, 0.25]], "relaxed_in": "r²SCAN+U+rVV10 (U = 1 eV on V)", "starting_structure": "a guess, made by putting other elements into another crystal's structure, with its cell estimated from like compounds, by learned potentials and a fit to DFT's volumes"}, "values": {"electron_mass_mₑ": 5.0, "electron_masses_by_direction_mₑ": {"in the ab plane": 6.3, "along c": 3.6}, "electron_density_of_states_mass_mₑ": 5.0, "effective_density_of_conduction_states_at_300_K_per_cm3": 2.8e+20, "distance_to_the_next_conduction_band_of_its_spin_eV": 0.0, "hole_mass_mₑ": 18, "hole_masses_by_direction_mₑ": {"in the ab plane": 25, "along c": 11}, "hole_density_of_states_mass_mₑ": 17, "effective_density_of_valence_states_at_300_K_per_cm3": 1.8e+21, "distance_to_the_next_valence_band_of_its_spin_eV": 0.0}, "ground_state": {"method": "r²SCAN+U+rVV10", "program": "dft", "energy_above_hull_meV_per_atom": 0, "magnetic_order": "antiferromagnetic"}, "notes_on_the_results": {"notes": ["HSE06 puts a band edge in another valley, so the masses may differ from these.", "The magnetic cell is twice as large as the crystal's primitive cell. That folds the bands, so the next band can be the same one, brought from another wavevector."], "on_the_method": {"known_error": "We have no test on magnets or on bands as narrow as its electrons' and holes', whose masses depend strongly on the functional and the U, and whose real carriers often hop as small polarons."}}, "run_times": {"this_property": ["r²SCAN+U+rVV10 single point with band energies, 5 runs (20 atoms, 90 k-points, spin-polarised): from 85 s (bands at 28 k-points) to 8.2 min (bands at 320 k-points) on 16 vCPUs (Intel Xeon), summing to 21 min.", "BoltzTraP2, band interpolation and Boltzmann transport (20 atoms, 20 bands, 296 irreducible k-points): 6 s on 4 vCPUs (AMD EPYC).", "Together these used 5.6 vCPU-hours."]}}